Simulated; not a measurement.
{"formula": "Hf2ZnAl2", "space_group": "C2/m", "property": "orbital make-up of the electronic states", "method": {"name": "r²SCAN, with Löwdin's projections of the states", "program": "our DFT code", "known_error": "In our tests on 61 crystals, our DFT code and VASP agreed within 0.05 eV on a centre and 1 point on a share nine times in ten, but another choice of orbitals often changes a share by 10 to 60% of itself, and typically moves a centre by 0.1 eV, or by 0.3 for an early metal's d and 0.7 for a metal's p."}, "notes": ["Our DFT code projects the states on free atoms' orbitals, made orthogonal by Löwdin's method, and our own script averages over energy, so counts and shares are approximate.", "A shell's centre is the mean energy of the middle 80% of its filled states, over all its element's atoms, and its marks are the means around their 10% and 90% points. Its count includes its share of the bonds, so a formally empty shell has one too.", "In our tests against measurement (in arXiv:1505.05245 and arXiv:2007.11150), r²SCAN put the d states of Zn and Cd 1.6 to 3.2 eV too high.", "Energies are from the Fermi level, and states are counted down to −17 eV. A shell may have gaps between its marks, so its centre is a mean and needn't be a level. Weight in a distant band can pull a mark far out, and the centre too.", "Densities of states are of both spins, and are converged to about 5%, except beside narrow peaks and in dips. Those at the Fermi level are averaged over about 0.1 eV, so beside a steep edge they take in its tail.", "The rest of the states lies in shells that aren't named, such as most elements' outer s, or in no orbital, as between the atoms. Most metals' empty p shells aren't projected on, so their neighbours' counts and shares take in part of that weight.", "These states are calculated without spin–orbit coupling, which would split Hf 5d."], "caution": "The crystal's structure or ground state is in some doubt; see the notes after the results.", "values": {"filled_shells": {"Hf 5d": {"electrons_per_atom": 3.2, "centre_eV": -1.84, "lower_mark_eV": -5.4, "upper_mark_eV": -0.4}, "Zn 3d": {"electrons_per_atom": 9.9, "centre_eV": -7.72, "lower_mark_eV": -8.0, "upper_mark_eV": -7.4}, "Al 3p": {"electrons_per_atom": 2.6, "centre_eV": -2.9, "lower_mark_eV": -6.8, "upper_mark_eV": -0.9}}, "states_at_the_fermi_level_per_eV_per_atom": 0.51, "mean_states_per_eV_per_atom_in_ranges_from_the_fermi_level": {"−1.5 to 0 eV": 0.68, "−0.3 to 0 eV": 0.5, "0 to 0.3 eV": 0.47, "0 to 1.5 eV": 0.39}, "shares_at_the_fermi_level_percent": {"Hf 5d": 76, "Al 3p": 15, "Zn 3d": 1, "the rest": 9}, "states_at_the_fermi_level_per_eV_per_atom_of_its_element": {"Hf 5d": 0.97, "Zn 3d": 0.023, "Al 3p": 0.19}}, "structure": {"cell": {"a": 10.017, "b": 4.083, "c": 9.684, "beta": 115.45}, "sites": [["Hf", "4i", 0.0036, 0, 0.3274], ["Hf", "4i", 0.1803, 0, 0.1001], ["Zn", "4i", 0.2851, 0, 0.6704], ["Al", "4i", 0.3557, 0, 0.4338], ["Al", "4i", 0.4663, 0, 0.1135]], "relaxed_in": "r²SCAN", "starting_structure": "a calculated one from the Alexandria database"}, "ground_state": {"method": "r²SCAN", "program": "our DFT code", "energy_above_hull_meV_per_atom": 71, "magnetic_order": "none"}, "notes_on_the_results": {"notes": ["Within 1.5 eV of the Fermi level the density of states, per eV and atom and averaged over about 0.1 eV, is highest (1.04) at the lower end of that range. Within 1.5 eV of the Fermi level it is lowest (0.24) at +1.10 eV.", "The remaining notes are on the crystal's structure and ground state.", "The crystal's relaxation moved far from the starting structure."]}, "run_times": {"this_property": ["Our DFT code, r²SCAN single point with density of states (10 atoms, 10×10×10 k-mesh, 18×18×18 k-mesh for the density of states): 91 s on 16 vCPUs (AMD EPYC)."]}}